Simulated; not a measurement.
{"formula": "Pd6SnB2", "space_group": "C2/m", "property": "Mössbauer parameters", "of": {"nucleus": "119Sn"}, "method": {"name": "r²SCAN", "program": "dft", "known_error": "In our tests its isomer shifts missed 27 measured ones by 0.12 mm/s on average, and its splittings were typically a quarter off, and too large for tin(II)."}, "notes": ["The parameters are for atoms at rest. Velocities are for the γ ray of 23.87 keV. The splitting has the sign of eQVzz, for the excited level's tabulated quadrupole moment Q of −132 mb (Stone, IAEA, INDC(NDS)-0833, 2021).", "The isomer shift is against CaSnO₃ or SnO₂, from the density at the nucleus by a straight line that is fitted to the measured shifts of 27 sites. How well it ranks similar crystals hasn't been tested.", "Spin–orbit coupling is left out, which can move the gradients at and beside Sn. In our tests it moved some heavy elements' by next to nothing, and Bi's in Bi₂Se₃ by over half."], "structure": {"cell": {"a": 8.734, "b": 3.203, "c": 9.393, "beta": 97.38}, "sites": [["Pd", "4i", 0.0443, 0, 0.2923], ["Pd", "4i", 0.2648, 0, 0.8689], ["Pd", "4i", 0.3458, 0, 0.4291], ["Sn", "2a", 0, 0, 0], ["B", "4i", 0.3006, 0, 0.6518]], "relaxed_in": "r²SCAN", "starting_structure": "a calculated one from the Alexandria database"}, "values": {"sites": {"Sn": {"isomer_shift_mm_per_s": 1.87, "quadrupole_splitting_mm_per_s": -1.51, "Vzz_1e21_V_per_m2": 17.4, "asymmetry": 0.52, "Vzz_axis": "along b"}}}, "ground_state": {"method": "r²SCAN", "program": "dft", "energy_above_hull_meV_per_atom": 71, "magnetic_order": "none"}, "notes_on_the_results": {"notes": ["By Löwdin's projections, Sn's valence shell holds 1.44 s and 2.62 p electrons, of which the p orbital along the axis of Vzz holds 0.74 electrons, and the two across it 0.94 each on average. These counts move charge from anions to cations, so they compare only between sites with like neighbours, and to about 0.03 electron. In our tests such counts followed large changes of a gradient, but not always those of about 10%. In a few test crystals an s electron was worth about +3.6 mm/s of shift, and a p electron −0.4."]}, "run_times": {"this_property": ["r²SCAN single point with electric field gradients, 2 runs (9 atoms): 17 s (1,600 k-points) and 33 s (3,600 k-points) on 16 vCPUs.", "r²SCAN single point (9 atoms, 768 k-points): 15 s on 16 vCPUs (AMD EPYC).", "Together these used 17 vCPU-minutes."]}}